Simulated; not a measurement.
{"formula": "La2MgO4", "space_group": "I4/mmm", "property": "Seebeck coefficient against doping and temperature", "of": {"carriers": "electrons"}, "method": {"name": "Boltzmann equation at a constant relaxation time, on HSE06's bands with spin–orbit coupling, as our own script fitted them to its levels and r²SCAN's", "program": "The DFT code and BoltzTraP2 26.3.1", "known_error": "In our only tests with gaps over 1 eV in r²SCAN, on three oxides and TiCoSb, whose gaps reach 2.2 eV, it fell short of all 14 measured coefficients, typically by a third."}, "notes": ["BoltzTraP2 interpolated the bands from 177 k-points that symmetry leaves distinct, and misses further points near the edges by about 1 meV.", "Each mass is that of one parabolic band with as many electrons and the same conductivity or Seebeck coefficient.", "The values without an axis are for grains of all orientations side by side.", "While one sign of carrier conducts, the coefficient depends on how the relaxation time changes with energy, and not on its length. The second set of values has scattering in proportion to the density of states, which in doped crystals missed measurements by more, nearly always falling short, and sometimes had the wrong sign.", "The highest power factor is sought among the dopings of 10¹⁷ to 10²¹ per cm³ that give the coefficient the carriers' own sign, and leave the Fermi level within 0.5 eV of the gap.", "Doping only moves the Fermi level in the static crystal's bands, which is crude at 10²¹ per cm³. Phonon drag and polarons are left out, and whether the crystal can be so doped or so heated isn't calculated.", "The remaining notes are on the crystal's structure and ground state.", "The gap in r²SCAN is typically 20 to 30% too narrow, by our tests."], "caution": "Some of these results are doubtful; see the notes after them.", "structure": {"cell": {"a": 3.892, "c": 12.539}, "sites": [["La", "4e", 0, 0, 0.363], ["Mg", "2a", 0, 0, 0], ["O", "4c", 0, 0.5, 0], ["O", "4e", 0, 0, 0.1773]], "relaxed_in": "r²SCAN", "starting_structure": "a calculated one from the Alexandria database"}, "values": {"net_doping_per_cm3": [1e+18, 1e+19, 1e+20, 1e+21], "seebeck_coefficient_microvolt_per_K": {"300 K": [-405, -214, -69, null], "600 K": [-495, -299, -125, null], "900 K": [-548, -351, -167, null]}, "seebeck_coefficient_with_scattering_by_density_of_states_microvolt_per_K": {"300 K": [-358, -173, -46, null], "600 K": [-448, -254, -90, null], "900 K": [-500, -304, -126, null]}, "seebeck_coefficient_by_axis_microvolt_per_K": {"a": {"300 K": [-406, -214, -69, null], "600 K": [-495, -300, -125, null], "900 K": [-549, -352, -167, null]}, "c": {"300 K": [-405, -214, -68, null], "600 K": [-494, -298, -124, null], "900 K": [-546, -350, -165, null]}}, "conductivity_over_relaxation_time_1e18_per_ohm_m_s": {"300 K": [0.056, 0.56, 5.4, null], "600 K": [0.055, 0.55, 5.4, null], "900 K": [0.054, 0.54, 5.3, null]}, "conductivity_over_relaxation_time_by_axis_1e18_per_ohm_m_s": {"a": {"300 K": [0.062, 0.62, 6.0, null], "600 K": [0.061, 0.61, 6.0, null], "900 K": [0.06, 0.6, 5.9, null]}, "c": {"300 K": [0.044, 0.44, 4.2, null], "600 K": [0.043, 0.43, 4.2, null], "900 K": [0.042, 0.42, 4.1, null]}}, "fermi_level_above_the_conduction_band_bottom_eV": {"300 K": [-0.06, 0.01, 0.15, null], "600 K": [-0.17, -0.04, 0.13, null], "900 K": [-0.3, -0.12, 0.11, null]}, "conductivity_mass_in_electron_masses": {"300 K": [0.5, 0.5, 0.52, null], "600 K": [0.51, 0.51, 0.52, null], "900 K": [0.52, 0.52, 0.53, null]}, "seebeck_mass_in_electron_masses": {"300 K": [0.5, 0.5, 0.51, null], "600 K": [0.51, 0.51, 0.51, null], "900 K": [0.51, 0.51, 0.51, null]}, "highest_power_factor_over_relaxation_time_1e10_W_per_m_K2_s": {"300 K": 3.0, "600 K": 8.4, "900 K": 15}, "doping_at_that_power_factor_per_cm3": {"300 K": 3e+19, "600 K": 9e+19, "900 K": 2e+20}, "seebeck_coefficient_at_that_power_factor_microvolt_per_K": {"300 K": -130, "600 K": -130, "900 K": -135}, "gap_of_these_bands_eV": 3.81}, "ground_state": {"method": "r²SCAN", "program": "dft", "energy_above_hull_meV_per_atom": 42, "magnetic_order": "none"}, "notes_on_the_results": {"notes": ["The bands are r²SCAN's, corrected by a fit to HSE06's own levels at 58 k-points. Near the edges the fit misses a point that is left out of it by about 3 meV, on average.", "The bands have a gap of 3.81 eV, against a gap of 2.86 eV in r²SCAN with spin–orbit coupling. HSE06 places f bands only roughly, so these results would be unreliable if the narrow f bands of La lay near a band edge, which this calculation doesn't tell.", "Within 0.3 eV of their bottom, the conduction bands have minima at the zone-boundary point k = (0, 0, 1) (one valley). Here k is in the reciprocal axes of the conventional cell. Valleys with a barrier of under 15 meV between them count as one.", "A null Seebeck coefficient at one doping is where the Fermi level would lie over 0.5 eV beyond the gap, which wasn't calculated.", "The remaining notes are on the crystal's structure and ground state.", "Another structure of this formula, one from the Materials Project in space group Cmce, lies 7 meV per atom below the crystal."]}, "run_times": {"this_property": ["r²SCAN+SOC single point with band energies, 2 runs (7 atoms, 100 k-points): 8 s (bands at 48 k-points) and 10 s (bands at 120 k-points) on 16 vCPUs (AMD EPYC).", "r²SCAN+SOC single point with band energies, 3 runs (7 atoms, 100 k-points): from 9 s (bands at 12 k-points) to 13 s (bands at 42 k-points) on 4 vCPUs (AMD EPYC), summing to 32 s.", "Gaussian-process model of a hybrid's correction to the bands, 3 runs: 1 to 3 s each on 4 vCPUs (AMD EPYC), summing to 6 s.", "HSE06+SOC single point with band energies, 2 runs (7 atoms, 75 k-points, light settings): 34 s (bands at 26 k-points) and 36 s (bands at 20 k-points) on 16 vCPUs (AMD EPYC).", "BoltzTraP2, band interpolation and Boltzmann transport (7 atoms, 7 bands, 177 irreducible k-points): 9 s on 4 vCPUs (AMD EPYC).", "BoltzTraP2, band interpolation and search for valleys (7 atoms, 7 bands, 177 irreducible k-points): 4 s on 4 vCPUs (AMD EPYC).", "Together these used 27 vCPU-minutes."]}}